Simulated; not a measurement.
{"formula": "SrVSi2O7", "space_group": "Cmcm", "property": "band gap", "method": {"name": "HSE06, without phonons or spin–orbit coupling", "program": "dft", "known_error": "In our tests on seven magnetic oxides of Ti or V, HSE06's gap was 0.9 to 2.2 eV wider than the measured one."}, "notes": ["Whether the gap is direct is judged in the zone of the magnetic cell, which is twice as large as the crystal's primitive cell and folds its bands.", "Excitations within a partly filled d shell can absorb light far below this gap.", "The remaining notes are on the crystal's structure and ground state.", "r²SCAN+U can choose the wrong magnetic order, or give one to a crystal that really has none.", "A U can give moments to a compound with one d electron that really has none, as it does the metal SrVO₃, and VO₂, whose ions really pair."], "values": {"band_gap_eV": 4.5, "gap_type": "indirect", "least_direct_gap_eV": 4.55, "sizes_of_the_largest_moments_within_atomic_spheres_μB": {"V": 0.71}}, "structure": {"cell": {"a": 5.311, "b": 14.597, "c": 7.034}, "sites": [["Sr", "4c", 0, 0.2956, 0.25], ["V", "4c", 0, 0.6077, 0.25], ["Si", "8f", 0, 0.1086, 0.5237], ["O", "4a", 0, 0, 0], ["O", "4c", 0, 0.4976, 0.25], ["O", "4c", 0, 0.8617, 0.25], ["O", "16h", 0.2523, 0.1537, 0.062]], "relaxed_in": "r²SCAN+U (U = 1 eV on V)", "starting_structure": "a measured one from the Crystallography Open Database"}, "ground_state": {"method": "r²SCAN+U", "program": "dft", "energy_above_hull_meV_per_atom": 0, "band_gap_eV": 2.79, "magnetic_order": "antiferromagnetic"}, "run_times": {"this_property": ["HSE06 single point with band energies (44 atoms, 18 k-points, bands at 4 k-points, spin-polarised): 15 min on 32 vCPUs (Intel Xeon)."]}}